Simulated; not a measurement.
{"series": "C on O's site in In2O3, at each charge, as a scatterer of heat", "what_changes": "the charge", "about": "These values are gathered from the members' own records, and the series may have further members that aren't given here. A pair of members is compared in the methods that have both. The methods disagree on it if two put it in opposite orders, each by more than any stated margin, and it's otherwise too close to tell if one is within that margin. Signs are counted likewise. A percentage is null where the mean size is within the margin. Agreement between methods doesn't show that they're right.", "quantities": [{"quantity": "the thermal resistivity that 1e20 defects per cm³ add at 300 K, in m K/kW", "methods_and_checks": ["Each value is from VASP's force constants in that method, our T-matrix for one defect, and phono3py's Boltzmann equation, with our own sum over the three lowest branches. HSE06 and PBEsol take part of their force constants from r²SCAN, so the three aren't independent. Scattering by free carriers is left out, and for dopants that give them the measured added resistivity is typically four times r²SCAN's. For other impurities r²SCAN's is typically off by a factor of 1.6, either way. Both missed our pass mark of 1.5. Defects nearly always lower the conductivity, so the tally of signs says little here."], "members": [{"member": "a charge of +4", "note": "It's rough in every method, for a reason that its own record gives. In r²SCAN the guest has moved 2.2 Å off the site of the O that it replaces, so it isn't a plain substitution, and is more like an interstitial beside a vacancy.", "r²SCAN": 44.2, "HSE06": 38.5, "PBEsol": 44.7}, {"member": "a charge of −1", "r²SCAN": 8.7, "HSE06": 8.5, "PBEsol": 10.1}], "agreement": {"all methods": {"on_each_member's_sign": {"agree": 2, "disagree": 0}, "on_each_pair's_order": {"agree": 1, "disagree": 0}}, "HSE06 against r²SCAN": {"on_each_member's_sign": {"agree": 2, "disagree": 0}, "on_each_pair's_order": {"agree": 1, "disagree": 0}, "mean_difference": -2.95, "mean_absolute_difference_as_percent_of_the_mean_size": 11.2, "mean_absolute_difference_in_changes_between_members_as_percent_of_their_mean_size": 15.5}, "PBEsol against r²SCAN": {"on_each_member's_sign": {"agree": 2, "disagree": 0}, "on_each_pair's_order": {"agree": 1, "disagree": 0}, "mean_difference": 0.95, "mean_absolute_difference_as_percent_of_the_mean_size": 3.6, "mean_absolute_difference_in_changes_between_members_as_percent_of_their_mean_size": 2.5}}}, {"quantity": "the fall in the conductivity, as a mean over directions, at 300 K with 1e20 defects per cm³, in per cent", "methods_and_checks": ["Each value is from VASP's force constants in that method, our T-matrix for one defect, and phono3py's Boltzmann equation, with our own sum over the three lowest branches. HSE06 and PBEsol take part of their force constants from r²SCAN, so the three aren't independent. Scattering by free carriers is left out, and for dopants that give them the measured added resistivity is typically four times r²SCAN's. For other impurities r²SCAN's is typically off by a factor of 1.6, either way. Both missed our pass mark of 1.5. Defects nearly always lower the conductivity, so the tally of signs says little here."], "members": [{"member": "a charge of +4", "note": "It's rough in every method, for a reason that its own record gives. In r²SCAN the guest has moved 2.2 Å off the site of the O that it replaces, so it isn't a plain substitution, and is more like an interstitial beside a vacancy.", "r²SCAN": 36.3, "HSE06": 32.1, "PBEsol": 35.3}, {"member": "a charge of −1", "r²SCAN": 10.1, "HSE06": 9.5, "PBEsol": 11.0}], "agreement": {"margin": 1.0, "all methods": {"on_each_member's_sign": {"agree": 2, "disagree": 0}, "on_each_pair's_order": {"agree": 1, "disagree": 0}}, "HSE06 against r²SCAN": {"on_each_member's_sign": {"agree": 2, "disagree": 0}, "on_each_pair's_order": {"agree": 1, "disagree": 0}, "mean_difference": -2.4, "mean_absolute_difference_as_percent_of_the_mean_size": 10.3, "mean_absolute_difference_in_changes_between_members_as_percent_of_their_mean_size": 13.7}, "PBEsol against r²SCAN": {"on_each_member's_sign": {"agree": 2, "disagree": 0}, "on_each_pair's_order": {"agree": 1, "disagree": 0}, "mean_difference": -0.05, "mean_absolute_difference_as_percent_of_the_mean_size": 4.1, "mean_absolute_difference_in_changes_between_members_as_percent_of_their_mean_size": 7.3}}}, {"quantity": "the guest's mean stiffness against being moved alone, as a change in per cent from that of the atom that it replaces", "methods_and_checks": ["Each value is from VASP's force constants in that method, our T-matrix for one defect, and phono3py's Boltzmann equation, with our own sum over the three lowest branches. HSE06 and PBEsol take part of their force constants from r²SCAN, so the three aren't independent. Scattering by free carriers is left out, and for dopants that give them the measured added resistivity is typically four times r²SCAN's. For other impurities r²SCAN's is typically off by a factor of 1.6, either way. Both missed our pass mark of 1.5."], "members": [{"member": "a charge of +4", "note": "It's rough in every method, for a reason that its own record gives. In r²SCAN the guest has moved 2.2 Å off the site of the O that it replaces, so it isn't a plain substitution, and is more like an interstitial beside a vacancy.", "r²SCAN": 209.0, "HSE06": 234.0, "PBEsol": 228.0}, {"member": "a charge of −1", "r²SCAN": 22.0, "HSE06": 23.0, "PBEsol": 20.0}], "agreement": {"margin": 2.0, "all methods": {"on_each_member's_sign": {"agree": 2, "disagree": 0}, "on_each_pair's_order": {"agree": 1, "disagree": 0}}, "HSE06 against r²SCAN": {"on_each_member's_sign": {"agree": 2, "disagree": 0}, "on_each_pair's_order": {"agree": 1, "disagree": 0}, "mean_difference": 13.0, "mean_absolute_difference_as_percent_of_the_mean_size": 11.3, "mean_absolute_difference_in_changes_between_members_as_percent_of_their_mean_size": 12.8}, "PBEsol against r²SCAN": {"on_each_member's_sign": {"agree": 2, "disagree": 0}, "on_each_pair's_order": {"agree": 1, "disagree": 0}, "mean_difference": 8.5, "mean_absolute_difference_as_percent_of_the_mean_size": 9.1, "mean_absolute_difference_in_changes_between_members_as_percent_of_their_mean_size": 11.2}}}]}